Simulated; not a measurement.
{"formula": "K4ThPu3S8", "space_group": "R-3m", "property": "Bader charges", "method": {"name": "r²SCAN+rVV10, with Bader's analysis of the density", "program": "our DFT code", "known_error": "In our tests on over 100 crystals, our DFT code's and VASP's mean charges of an element differed by 0.01 e in the median, and by about 0.3 e at most, in perchlorates, where our DFT code's match a calculation with all the electrons."}, "notes": ["A Bader charge is not an oxidation state: in a salt it's usually smaller, and in an alloy it also counts how the atoms share the space.", "Our own script averages the atoms' charges, and gives any maximum of the density on a bond between two like atoms of a non-metal or metalloid to those atoms.", "Electrons between the atoms, as in an electride, count as an atom's unless the density has a maximum there.", "The values leave out spin–orbit coupling.", "The remaining notes are on the crystal's structure and ground state.", "A partly filled 5f shell has several states in r²SCAN, and a calculation can end in one that is up to 0.1 eV per atom above the lowest, with another gap and another ranking of the magnetic orders. In our tests, r²SCAN's volumes for metals with moments on plutonium ran from 6% too small to 10% too large.", "The ground state's moments on plutonium are the spins alone, without the orbital moments that spin–orbit coupling brings. The real moments on plutonium, and their order, may be quite different, and in many such metals they vanish.", "r²SCAN+rVV10 can give a metal moments that are too large, or that the real one lacks, and can choose the wrong order."], "caution": "The crystal's structure or ground state is in some doubt; see the notes after the results.", "structure": {"cell": {"a": 8.327, "c": 21.714}, "sites": [["K", "3a", 0, 0, 0], ["K", "9e", 0.5, 0, 0], ["Th", "3b", 0, 0, 0.5], ["Pu", "9d", 0.5, 0, 0.5], ["S", "6c", 0, 0, 0.2357], ["S", "18h", 0.1639, 0.8361, 0.5694]], "relaxed_in": "r²SCAN+rVV10", "starting_structure": "a calculated one from the Alexandria database"}, "values": {"mean_charges_e": {"K": 0.8, "Th": 2.33, "Pu": 1.73, "S": -1.34}, "mean_basin_volumes_Å3": {"K": 21.0, "Th": 21.1, "Pu": 21.5, "S": 33.1}}, "ground_state": {"method": "r²SCAN+rVV10", "program": "our DFT code", "energy_above_hull_meV_per_atom": 9, "magnetic_order": "ferromagnetic", "kind_of_order_is_decided_in_this_method": false}, "notes_on_the_results": {"notes": ["The remaining notes are on the crystal's structure and ground state.", "The magnetic order is undecided, since the lowest states are too close to rank with confidence.", "The ground state's Fermi level lies less than 0.1 eV above a gap of about 0.4 eV, with 1 electron between them for every 16 atoms. DFT can miss strong correlation in the 5f bands of plutonium, so the real states at the Fermi level may be quite different."]}, "run_times": {"this_property": ["Our DFT code, r²SCAN+rVV10 single point with Bader charges (16 atoms, 8×8×8 k-mesh, spin-polarised): 1.8 min on 16 vCPUs (Intel Xeon)."]}}